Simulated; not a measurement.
{"formula": "Sb2O3", "space_group": "Pccn", "property": "dielectric response", "method": {"name": "r²SCAN perturbation theory, at 0 K", "program": "dft", "known_error": "In our tests against measurements, in r²SCAN, electronic permittivities of main-group and closed-shell compounds were typically 4% too high (65 crystals)."}, "notes": ["The indices and the reflectance, at normal incidence, hold well below the gap and above the vibrations, and the polarisability is by Clausius and Mossotti's relation. A single permittivity is a mean over directions, and the single index and the reflectance follow from the mean electronic permittivity. The principal indices are listed lowest first, and the birefringence is their spread.", "Tensors have x along a and y in the plane of a and b, and a Born tensor is that of the atom at its site's listed position, with a row for each direction of the field. An element's sites are numbered in the structure's order.", "The listed frequencies are harmonic, at Γ and transverse, with each degenerate set given once. Stability away from Γ wasn't calculated.", "The values leave out spin–orbit coupling.", "The remaining notes are on the crystal's structure and ground state.", "The gap in r²SCAN is typically 20 to 30% too narrow, by our tests."], "caution": "Some of these results are doubtful; see the notes after them.", "values": {"static_permittivity": null, "electronic_permittivity": 4.77, "ionic_permittivity": null, "refractive_index": 2.19, "principal_refractive_indices": [2.061, 2.232, 2.257], "birefringence": 0.197, "reflectance_below_the_gap": 0.138, "electronic_polarisability_Å3_per_formula_unit": 11.4, "static_permittivity_tensor": null, "electronic_permittivity_tensor": [[4.25, 0, 0], [0, 5.1, 0], [0, 0, 4.98]], "born_charges_e": [{"site": "Sb", "mean": 3.67, "tensor": [[2.95, 0.75, 0.09], [0.92, 4.28, -0.05], [0.41, -0.04, 3.77]]}, {"site": "O1", "mean": -2.59, "tensor": [[-1.83, -0.73, 0], [-1.33, -3.62, 0], [0, 0, -2.33]]}, {"site": "O2", "mean": -2.37, "tensor": [[-2.03, -0.76, 0.61], [-0.77, -2.47, -0.24], [1.45, -0.04, -2.61]]}], "infrared_active_frequencies_cm-1": [9, 54, 96, 122, 139, 179, 184, 207, 236, 269, 294, 324, 389, 429, 531, 531, 572, 576, 666, 679], "permittivity_that_each_adds": null, "other_optical_frequencies_cm-1": [22, 45, 70, 74, 100, 103, 104, 116, 130, 144, 145, 147, 148, 183, 193, 202, 213, 224, 259, 270, 279, 292, 302, 442, 467, 489, 493, 497, 504, 528, 588, 588, 603, 627, 670, 677, 715], "highest_polar_longitudinal_frequency_cm-1": 714}, "measured": ["The measured highest Raman-active phonon that isn't an LO mode is 683 cm⁻¹, by Raman scattering (Sans et al., 2021).", "The measured refractive index is 2.18, for visible light polarised along a (quoted by the Handbook of Mineralogy). In this crystal's measurements the axes have been renamed where needed, so that they should be the calculated cell's. The papers may name them otherwise.", "The measured refractive index is 2.35, for visible light polarised along b (quoted by the Handbook of Mineralogy). In this crystal's measurements the axes have been renamed where needed, so that they should be the calculated cell's. The papers may name them otherwise.", "A measured frequency includes anharmonicity, which a harmonic one leaves out, and a mode that the measurement doesn't see can lie higher.", "An index that is measured with visible or near-infrared light lies above its long-wavelength limit, and the more so the nearer the light is to the gap.", "Measured: highest zone-centre phonon 683.3 cm⁻¹ (powder, Raman).", "Measured: refractive index 2.35 (valentinite, at 589 nm, anisotropic crystal).", "Measured: refractive index 2.35 (orthorhombic, at 589 nm).", "Measured: size of the birefringence 0.17 (valentinite, single crystal)."], "structure": {"cell": {"a": 5.029, "b": 12.519, "c": 5.438}, "sites": [["Sb", "8e", 0.0465, 0.1274, 0.1786], ["O", "4c", 0.25, 0.25, 0.0247], ["O", "8e", 0.152, 0.0592, 0.8567]], "relaxed_in": "r²SCAN", "starting_structure": "a measured one from the Crystallography Open Database"}, "ground_state": {"method": "r²SCAN", "program": "dft", "energy_above_hull_meV_per_atom": 0, "magnetic_order": "none"}, "notes_on_the_results": {"notes": ["The static permittivity is too unsure to count as a result. A polar vibration, at 9 cm⁻¹, is too near zero to tell whether the crystal would distort, since for such a vibration a real frequency under 20 cm⁻¹ can't be told from an imaginary one. As calculated, the static permittivity would be 13.4 along a, 1030 along b and 13.1 along c, with a mean of 352. The polar vibrations' mean frequency, weighted by what each adds and taken over inverse squares, is only roughly 9 cm⁻¹.", "The lowest optical vibration's kinetic energy is 79% Sb and 21% O, and the highest one's 95% O.", "The structure's symmetry forbids piezoelectricity."]}, "run_times": {"this_property": ["r²SCAN DFPT Γ-point phonons, permittivity and Born charges with their ground state (20 atoms, 48 k-points, further k-points of its own for the field's response): 67 s on 16 vCPUs (AMD EPYC).", "r²SCAN DFPT Γ-point phonons with their ground state (20 atoms, 160 k-points): 1.9 min on 16 vCPUs (AMD EPYC).", "Together these used 49 vCPU-minutes."]}}